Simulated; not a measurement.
{"formula": "Sc7BCl12", "space_group": "R3", "property": "magnetic ground state among collinear orders", "method": {"name": "r²SCAN", "program": "dft", "known_error": "On insulators without a U in our tests, it told rightly whether a magnet has a net moment or is an antiferromagnet in 124 of 135, missed measured ordered moments by 0.4 μB on average, and gave an order to 9 of 22 that really have none. Its competing phases and elements may have used one too. Put on one zero, their energies agreed within 0.13 meV per atom in nine of ten, but about one magnetic run in fifty ended in another state."}, "notes": ["The moments are spins alone, and a site's is that within a sphere whose radius is about 0.4 of its atom's shortest bond.", "A label such as Sc1 counts that element's sites, in the structure's order."], "caution": "Some of these results are doubtful; see the notes after them.", "structure": {"cell": {"a": 13.091, "c": 8.915}, "sites": [["Sc", "3a", 0, 0, 0], ["Sc", "9b", 0.0445, 0.164, 0.3705], ["Sc", "9b", 0.1608, 0.1173, 0.6695], ["B", "3a", 0, 0, 0.5155], ["Cl", "9b", 0.0243, 0.5869, 0.1785], ["Cl", "9b", 0.0512, 0.1839, 0.8521], ["Cl", "9b", 0.1063, 0.3575, 0.1896], ["Cl", "9b", 0.1734, 0.1251, 0.1809]], "relaxed_in": "r²SCAN", "starting_structure": "a measured one from the Crystallography Open Database"}, "values": {"magnetic_order": "antiferromagnetic", "kind_of_order_is_decided_in_this_method": true, "net_moment_μB_per_formula_unit": 0.0, "site_moments_μB": {"Sc1": [0.32, -0.32], "Sc2": [0.2, -0.2], "Sc3": [0.19, -0.19], "B": [0.11, -0.11]}, "list_of_orders": [{"order": "the ground state's order (spins opposed in half of the Sc–Sc pairs at 3.68 Å and all at 5.37 Å)", "energy_meV_per_magnetic_atom": -3.1}, {"order": "spins opposed in all of the Sc–Sc pairs at 3.68 Å and none at 5.37 Å", "energy_meV_per_magnetic_atom": 0}, {"order": "parallel spins", "energy_meV_per_magnetic_atom": 5.3}, {"order": "another order (0.3 μB on only 1/7 of the Sc)", "energy_meV_per_magnetic_atom": 17.6}]}, "ground_state": {"method": "r²SCAN", "program": "dft", "energy_above_hull_meV_per_atom": 0}, "notes_on_the_results": {"notes": ["By their coarse meshes of k-points, the list's energies can be several meV off.", "The crystal's relaxation began in space group R-3 with 20 atoms in the primitive cell, and didn't keep that symmetry.", "Spins are parallel out to 3.33 Å, and opposed in all of the Sc1–Sc3 pairs at 3.50 Å and in none of the Sc1–Sc2 pairs at 3.82 Å. The pairs that Cl bridges at over 140° are Sc–Cl–Sc at 5.33 Å (176°) and 5.38 Å (177°), all opposed.", "This is the lowest state found from 18 collinear starts. The list's distances and energies, per Sc, are from rougher runs with fewer k-points, on the structure relaxed from parallel spins. With the two compared states relaxed and with the full k-points, this state lies 9.2 meV per Sc below the state that parallel spins led to. Some spins of a parallel start turned over by themselves, so there is no relaxed parallel state to compare with. The list leaves out the state without moments, which lies at +19.2. In the list, the states at 0, +5.3 and +17.6 are metals.", "Without a U, the gap in r²SCAN of a compound with moments on an open d shell can be several times too narrow."]}}